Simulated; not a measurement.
{"fragment": "CH3", "formula": "CH3", "covered_by": "CH*, 8 in the cell, or 7.8 a nm²", "face": "Ir(111)", "about": "Part of a network of reactions for the thermal atomic layer deposition of Ir on itself. The slab was cut from the crystal at rev-vdW-DF2's lattice (a = 3.859 Å), and is 11.1 Å thick, with its lowest 67% of atoms held. In rev-vdW-DF2's tests of this slab with Cl, CO and an adatom, a finer k-mesh than the energies' moved an energy of adsorption by up to 0.02 eV (1.0%), a wider cell (where the site was the same) by 0.05 eV (2.3%), and more held layers by 0.06 eV (2.9%), where the percentages are of those energies' mean size.", "method": "Plane-wave PAW DFT in our DFT code. rev-vdW-DF2 made the structures and vibrations, from starts that learned potentials proposed, and r²SCAN+rVV10, optB88-vdW and RPBE are single points on those structures. optB88-vdW is close kin to rev-vdW-DF2, so their agreement shows little. RPBE has no dispersion, so it binds large fragments too weakly, to the slab and to each other. A star marks what is adsorbed. Energies are electronic, with no zero-point energy unless they say so. PET-MAD ran with D3 dispersion. The slab is Ir96, with its lowest 64 atoms held, in a cell of 1.03 nm² by 27.5 Å, with a dipole correction. Its k-mesh is 2×2 shifted for structures and 3×3 shifted for energies, which are extrapolated from a Gaussian smearing of 0.2 eV. Each energy had a search for lower electronic states. rev-vdW-DF2's also tested for a magnet, and the other methods have spin only where it found one. In a bond or a structure the slab's atoms are marked (s) and the layer's (l), and z is from the slab's highest atom under the layer alone. Atoms count as bonded within 1.22 times the sum of their covalent radii plus 0.1 Å, and hollows of different stacking aren't told apart. Wavenumbers are with the slab held still, so by the reduced mass the stretch of a bond to one of its atoms is too low, by up to about half where that atom is much the lighter. The layer is held still too, so the stretch of a heavy atom's bond to one of its light atoms can be several times too low. The layer's copies are spectators, and whatever the equation names is added to them. Every structure has that same count, which stay whole on the slab but are arranged anew, and its energy is taken against the layer alone, as its own search arranged it, which needn't be the lowest way. What is added can squeeze the spectators into the rest of a small cell, which can cost more than on a wide face at this coverage. Only a metal atom that is added, bare or in a complex, may bond to spectators, and not if one of its ligands is their like. Any other bond to one counts as another species, and so as another step. Whether such a layer would form, or last at a process's temperature, isn't tested here.", "the_layer_alone_in_rev-vdW-DF2": {"copies_by_their_bonds": {"C to 3 Ir": 8}}, "known_errors": ["Against 9 binding energies of H, O and small molecules on Ru, Rh and Ir, derived from measurements, the mean absolute error was 0.33 eV (29% of the mean size) in rev-vdW-DF2, 0.49 (43%) in r²SCAN+rVV10, 0.33 (29%) in optB88-vdW and 0.29 (25%) in RPBE. In rev-vdW-DF2, all of them were too strong. RPBE's error is mostly that of NH₃ and two alkanes, which it binds too weakly or not at all. In rev-vdW-DF2, 7 differences between them of over 0.2 eV (0.61 on average) were 25% off, and 100% had the right sign. So rev-vdW-DF2 missed our pass mark (0.2 eV and 25%, with differences under 50% off and 85% right in sign). Trends between faces are barely tested. No measured case had a halogen, a precursor or a large ligand, or was on Mo or a compound.", "That check is of clean faces. Among spectators only two values were checked, water's binding among O on Ru and CO's barrier to burning among O on Rh (with 0.44 of a layer, against the measured 0.5), and the mean absolute error was 0.18 eV (20% of the mean size) in rev-vdW-DF2, 0.33 (37%) in r²SCAN+rVV10, 0.18 (21%) in optB88-vdW and 0.27 (30%) in RPBE. These are too few for a pass.", "A lower arrangement may exist. A fragment that is no step's reactant has seldom had such a start.", "Of 161 random states and tops on covered faces, a search twice as long from another seed found one lower by over 0.1 eV for 29 (18%), by 1.12 eV at most, and only a higher one for 25. It found one for 1 of the 2 that had none.", "In 14 random cases with no spin in the narrower cells, VASP's r²SCAN+rVV10 gave the saddles' heights over their two ends within 0.008 eV of this program's on average (1.0% of their mean size), and 0.04 eV at worst."], "search": "The learned potential PET-MAD relaxed 56 starts, and then 32 changes to the lowest. Some were set aside, as a spectator broke up (2 starts). Another learned potential relaxed the lowest again. DFT relaxed 4 of the proposed structures.", "reaction": "CH3(g) → CH3*", "its_energy_eV": {"covered": {"rev-vdW-DF2": -2.01, "r²SCAN+rVV10": -1.94, "optB88-vdW": -1.94, "RPBE": -1.24, "range": "0.77 eV, 43% of their mean size (0.07 eV without RPBE)", "signs": "agree"}, "clean": {"rev-vdW-DF2": -2.22, "r²SCAN+rVV10": -2.16, "optB88-vdW": -2.19, "RPBE": -1.69}}, "rise_from_the_clean_face_eV": {"rev-vdW-DF2": 0.21, "r²SCAN+rVV10": 0.22, "optB88-vdW": 0.25, "RPBE": 0.45, "range": "0.24 eV, 85% of their mean size (0.04 eV without RPBE)", "signs": "agree"}, "in_rev-vdW-DF2": {"bonded": "C to 1 Ir", "bonded_on_the_clean_face": "C to 1 Ir", "bonds_to_the_slab_Å": {"C1–Ir(s)": [2.13]}, "own_bonds_Å": {"C1–H2": 1.1, "C1–H3": 1.1, "C1–H4": 1.1}, "bader_charge_e": -0.15, "bader_charges_e": {"C1": -0.14, "H2": -0.0, "H3": -0.0, "H4": -0.0}, "work_function_eV": {"the_layer_alone": 4.19, "with_it": 4.21}, "wavenumbers_cm-1": "168 190 197 477 768 769 1159 1402 1403 2937 3028 3029", "to_the_nearest_spectators_Å": ["C1–C(l) 3.20", "C1–C(l) 3.23", "C1–C(l) 3.31"], "structure_Å": "C1 0.00 0.00 2.02; H2 0.87 0.56 2.39; H3 -0.92 0.48 2.38; H4 0.05 -1.04 2.38; Ir(s) 0.01 0.01 -0.11; C(l) -2.67 -1.50 1.09; C(l) 0.04 3.10 1.12; C(l) 2.76 -1.58 1.10"}, "run_times": ["a search for a fragment's layers with the learned potential PET-MAD (136 atoms): 1,180 s on 16 vCPUs (AMD EPYC).", "anneals by molecular dynamics, and relaxations with a learned potential, and not DFT (112 atoms): 98 s on one shared H100.", "relaxations with a learned potential, and not DFT, 2 runs (112 to 116 atoms): 1 s each on one shared H100.", "rev-vdW-DF2 relaxation of a slab in our DFT code, 9 runs (112 to 116 atoms): 72 to 197 s each on 16 vCPUs (AMD EPYC, Intel Xeon).", "rev-vdW-DF2 single point on a slab in our DFT code, with a search for lower electronic states, 3 runs (112 to 116 atoms): 88 to 457 s each on 16 vCPUs (AMD EPYC, Intel Xeon).", "a search for a fragment's poses with the learned potential PET-MAD (100 atoms): 99 s on 16 vCPUs (AMD EPYC).", "a search for a fragment's poses among spectators with the learned potential PET-MAD (116 atoms): 522 s on 16 vCPUs (Intel Xeon).", "r²SCAN+rVV10 single point on a slab in our DFT code, with a search for lower electronic states, 2 runs (112 to 116 atoms): 234 to 1,239 s each on 16 vCPUs (AMD EPYC, Intel Xeon).", "optB88-vdW single point on a slab in our DFT code, with a search for lower electronic states, 2 runs (112 to 116 atoms): 85 to 139 s each on 16 vCPUs (AMD EPYC, Intel Xeon).", "RPBE single point on a slab in our DFT code, with a search for lower electronic states, 2 runs (112 to 116 atoms): 56 to 282 s each on 16 vCPUs (AMD EPYC, Intel Xeon).", "rev-vdW-DF2 force constants of an adsorbate by finite differences in our DFT code (116 atoms): 1,511 s on 16 vCPUs (Intel Xeon)."]}